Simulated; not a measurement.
{"formula": "LiPaAsN", "space_group": "P4/nmm", "property": "band gap under pressure", "method": {"name": "r²SCAN, from cells of slightly less and more volume with the shape and atoms relaxed, at 0 K", "program": "dft", "known_error": "In our tests of r²SCAN on nine mostly stiff crystals without moments, the gap's dE/d ln V was on average 1.0 eV from the measured one and its dE/dP 7 meV per GPa, though a soft crystal's error per GPa can be many times that."}, "notes": ["The remaining notes are on the crystal's structure and ground state.", "Few compounds of Pa have been made, so a missing competing phase is likelier than usual.", "The ground state's two gaps alone don't show whether spin–orbit coupling has inverted the bands."], "caution": "Some of these results are doubtful; see the notes after them.", "values": {"gap_slope_with_pressure_meV_per_GPa": -14.6, "gap_slope_with_log_volume_eV": 1.31, "least_direct_gap_slope_with_log_volume_eV": 1.12, "hydrostatic_bulk_modulus_GPa": 90.1}, "structure": {"origin_choice": 2, "cell": {"a": 3.872, "c": 8.85}, "sites": [["Li", "2a", 0.75, 0.25, 0], ["Pa", "2c", 0.25, 0.25, 0.3634], ["As", "2c", 0.25, 0.25, 0.8082], ["N", "2b", 0.75, 0.25, 0.5]], "relaxed_in": "r²SCAN", "starting_structure": "a calculated one from the Alexandria database"}, "ground_state": {"method": "r²SCAN", "program": "dft", "energy_above_hull_meV_per_atom": 0, "band_gap_eV": 0.26, "band_gap_with_spin_orbit_eV": 0.17, "magnetic_order": "none"}, "notes_on_the_results": {"notes": ["With 1% less and more volume (steps of 0.01 in ln V), and the shape and atoms relaxed, the pressure changes by +0.92 and −0.88 GPa, which is a bulk modulus of 90.1 GPa. Each 1% of volume changes a by 0.22% and c by 0.57%.", "The r²SCAN gap changes by −14 meV when squeezed and by +13 meV when stretched, so dE/d ln V is 1.31 eV and dE/dP is −14.6 meV per GPa.", "The least direct gap changes by −12 meV when squeezed and by +11 meV when stretched, so its dE/d ln V is 1.12 eV and its dE/dP is −12.5 meV per GPa.", "Spin–orbit coupling may invert the bands, and these values, which leave it out, could then be far off.", "The remaining notes are on the crystal's structure and ground state.", "In r²SCAN, a gap as narrow as this crystal's is often half the real one, or less."]}, "run_times": {"this_property": ["r²SCAN relaxation in a fixed cell, 5 runs (8 atoms, 294 k-points): from 19 s (1 step) to 37 s (4 steps) on 4 vCPUs (Intel Xeon), summing to 2.2 min.", "r²SCAN single point with band energies, 2 runs (8 atoms, 192 k-points): 20 s (bands at 94 k-points) and 21 s (bands at 102 k-points) on 4 vCPUs (Intel Xeon).", "Together these used 12 vCPU-minutes."]}}